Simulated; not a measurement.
{"property": "adsorption energy", "adsorbate": "SiH2(NMe2)2", "adsorbate_name": "bis(dimethylamino)silane", "adsorbate_formula": "C4H14N2Si", "surface": "Ir(111), with a quarter layer of O in fcc hollows (2×2)", "series": ["Adsorption of the dimethylaminosilanes on Ir(111), with a quarter layer of O in fcc hollows (2×2), changing the number of amino groups", "Adsorption of the disubstituted silanes, SiH2X2, on Ir(111), with a quarter layer of O in fcc hollows (2×2), changing the group X"], "definition": "The energy of the slab with one adsorbate, less those of the relaxed clean slab and the free adsorbate, so that a negative one means binding. It has no zero-point, thermal or spin–orbit term.", "method": "Plane-wave PAW DFT, with a dipole correction and Gaussian smearing of 0.2 eV, extrapolated to none. r²SCAN+rVV10 relaxed the slabs at a cutoff of 570 eV with a shifted 2×2 mesh, and their energies are single points with a shifted 3×3 mesh. rev-vdW-DF2 and vdW-DF2 each relaxed the lowest structure and its references again, with no search of its own (so a looser form may be lower in it) and with the slab scaled to its own lattice, at 510 eV (570 for vdW-DF2). The free adsorbate is in a box, at Γ with 0.01 eV of smearing, relaxed from a conformer that the learned potential OrbMol chose. The DFT code's cutoffs are the middle of a smooth edge, and its single points have its search for lower electronic states. The slab's runs have no spin.", "slab": "The slab was cut from the bulk crystal, with 4 atomic layers. The lowest 2 are held at the bulk's places. Its cell has 64 Ir and 4 O, and one adsorbate on one side, which is 0.98 per nm².", "search": "The learned potential PET-MAD with D3 and another learned potential proposed poses from 240 starts and 48 further moves. DFT took a few steps in 13 trials, and went on to relax 4. The search was for the whole molecule, and didn't look for its reactions, whose products may lie much lower. Starts were put in contact, so a barrier may lie between the gas and a structure here.", "known_errors": "This sort of face wasn't checked against measurements. On others r²SCAN+rVV10 mostly bound small adsorbates too strongly, with mean errors of 23% for atoms, radicals and CO on bare metals, 31% for other molecules there and 41% on bare conducting compounds. Against the RPA on its own structures, on Cu, Ru, Mo and TiN, r²SCAN+rVV10 bound molecules more strongly by 0.42 eV on average (44%, in 38 cases), and atoms and radicals by 0.45 eV (12%, in 17). rev-vdW-DF2 did so by 21% and 13%. In 70 random cases, two searches that were at least as thorough as this one differed by over 0.05 eV in five (by up to 1.2 eV, or about 50%), and in a sixth only one of them found a minimum with the molecule whole. So a lower structure is missed in a few per cent or more. In 25 cases, 1.3 to 2 times the area moved the energy by 0.02 eV on average (1%), and 0.19 at most. On ten metallic faces two more held layers moved CO's and O's energies by 0.06 eV on average (2%), and by 0.13 at most. ", "adsorption_energy_eV": {"r²SCAN+rVV10": -1.83, "rev-vdW-DF2": -1.55, "vdW-DF2": -1.19}, "agreement": "The 3 functionals agree on the sign. They span 0.64 eV, or 35% of r²SCAN+rVV10's value.", "lower_product_from_another_start": {"about": "So in r²SCAN+rVV10 the whole adsorbate is at best metastable. The barrier to this wasn't calculated and may be high, and other products may lie lower.", "binding": "It is split into C4H12N2Si (bonded to the surface's Ir and O), H (bonded to the surface's O) and H (bonded to the surface's Ir). Within the adsorbate 2 Si–H bonds opened. Within the slab 2 Ir–O bonds opened.", "energy_from_the_same_zero_eV": {"r²SCAN+rVV10": -4.82, "rev-vdW-DF2": -4.26, "vdW-DF2": null}, "why_null": {"vdW-DF2": "It didn't keep this form in that functional. It is split into C4H12N2Si (bonded to the surface's Ir and O), OH (with O from the slab, with no bond to the surface) and H (bonded to the surface's Ir). Within the adsorbate 2 Si–H bonds opened. Within the slab 3 Ir–O bonds opened."}}, "log10_of_the_desorption_rate_per_s": {"about": "Only an estimate, which takes the binding energy for the barrier. Its prefactor of 1e16 per second is assumed, and could be off by two or three powers of ten. Each 0.1 eV of error in the energy is about another, and r²SCAN+rVV10 mostly binds too strongly, so the true rate is probably higher, and may lie outside the range. A reaction may come first.", "150 °C": {"r²SCAN+rVV10": -6, "range_over_the_functionals": [-6, 2]}, "300 °C": {"r²SCAN+rVV10": 0, "range_over_the_functionals": [0, 6]}}, "in_r²SCAN+rVV10": {"geometry": {"about": "A bond here is a distance within 0.4 Å of the sum of two covalent radii, or 0.3 Å with H.", "binding": "1 of its H is bonded to 1 Ir of the surface.", "bonds_to_the_surface": {"adsorbate H (which had bonds to 1 Si) to surface Ir": {"ang": [1.67], "bond_index_ICOBI": [0.3]}}, "height_of_its_lowest_Si_over_the_outermost_O_ang": 2.0, "its_most_changed_bonds_free_and_adsorbed_ang": {"Si–H": [[1.492, 1.66], [1.492, 1.472]], "Si–N": [[1.712, 1.682], [1.712, 1.695]], "C–N": [[1.446, 1.458], [1.446, 1.456], [1.448, 1.456], [1.448, 1.452]]}, "largest_move_in_the_slab_but_for_H_ang": {"Ir": 0.08}, "shortest_distance_to_its_periodic_images_ang": 4.37}, "parts_of_the_energy_eV": {"straining_the_slab": 0.07, "straining_the_adsorbate": 0.6, "between_its_periodic_images_without_the_slab": -0.01, "joining_the_two_in_those_shapes": -2.49}, "rVV10's_term_within_the_whole_eV": -0.72, "bader_charges_e": {"net_on_the_adsorbate's_atoms": 0.4, "at_its_closest_bonds_before_and_after": {"adsorbate H (which had bonds to 1 Si)": [-0.72, -0.47], "surface Ir": [-0.06, -0.01]}}, "dipole_of_the_free_adsorbate_debye": 0.91, "work_function_clean_and_covered_eV": [5.76, 4.25], "d_band_centre_of_the_clean_site_from_the_fermi_level_eV": {"Ir": -2.27}, "other_relaxed_structures": [{"binding": "1 of its H is bonded to 1 Ir of the surface.", "closest_bonds": ["adsorbate H (which had bonds to 1 C) to surface Ir, 1.88 Å"], "energy_from_the_same_zero_eV": -1.37}], "structure": {"about": "In Å, from the slab's nearest atom, with z along the outward normal.", "cell_ang": [[10.844, 0.0, 0.0], [-5.422, 9.391, 0.0], [0.0, 0.0, 29.0]], "adsorbate": ["Si 0.38 -0.39 3.21", "H -0.88 -1.13 3.42", "H 0.08 0.15 1.67", "C 1.58 -2.79 3.75", "N 1.72 -1.36 3.49", "C 3.12 -0.95 3.42", "H 0.53 -3.09 3.76", "H 2.09 -3.37 2.97", "H 2.04 -3.04 4.71", "H 3.67 -1.60 2.72", "H 3.21 0.07 3.06", "H 3.59 -1.04 4.41", "C 1.58 1.80 4.48", "N 0.41 1.14 3.93", "C -0.68 2.06 3.63", "H 1.26 2.45 5.31", "H 2.29 1.08 4.87", "H 2.08 2.43 3.73", "H -1.54 1.52 3.23", "H -0.38 2.80 2.88", "H -0.98 2.58 4.54"], "nearest_atoms_of_the_slab": ["Ir 0.00 0.00 0.00", "O -2.74 1.57 1.20", "O 2.69 1.57 1.22", "O -0.02 -3.12 1.20", "O 5.41 -3.13 1.22", "Ir 4.00 -2.32 -0.01", "Ir 1.29 2.39 -0.01", "Ir -1.32 2.40 -0.01", "Ir 2.71 -0.05 -0.03", "Ir 1.40 -2.32 -0.02", "Ir -2.73 -0.07 -0.01", "Ir -1.44 -2.32 -0.01", "Ir 2.70 -4.69 -0.08", "Ir -0.02 4.64 -0.01", "Ir 5.41 0.00 -0.08", "Ir -0.02 -4.76 0.00"]}}, "as_the_other_functionals_relaxed_it": {"rev-vdW-DF2": {"lattice_longer_by_percent": 0.6, "bond_from_its_H_to_Ir_ang": 1.7}, "vdW-DF2": {"lattice_longer_by_percent": 4.0, "bond_from_its_H_to_Ir_ang": 1.77}}, "orbital_levels_from_the_vacuum_eV": {"about": "An empty level within 1.2 eV of the vacuum is left out.", "r²SCAN+rVV10": {"free_adsorbate": {"highest_filled": -5.19}}}, "runs_below": "They are those on the slab with its adsorbate, and any that ran out of memory. The references' had like inputs, and are left out with their warnings. The first steps were stopped after six on purpose, which the DFT code can call a failure.", "run_times": ["relaxations with a learned potential, and not DFT (89 atoms): 42 s on one shared H100.", "search for poses with the learned potential PET-MAD-S 1.6.0 and D3 (89 atoms): 1,580 s on 16 vCPUs (AMD EPYC).", "r²SCAN+rVV10 first steps from several poses in the DFT code, 4 runs (89 atoms): 756 to 2,235 s each on 8 vCPUs (AMD EPYC, Intel Xeon).", "r²SCAN+rVV10 relaxation, 4 runs (89 atoms): 271 to 1,840 s each on 8 vCPUs (AMD EPYC, Intel Xeon).", "r²SCAN+rVV10 single point, 3 runs (89 atoms): 538 to 1,050 s each on 8 vCPUs (Intel Xeon).", "rev-vdW-DF2 relaxation, 2 runs (89 atoms): 346 to 461 s each on 8 vCPUs (AMD EPYC, Intel Xeon).", "rev-vdW-DF2 single point, 2 runs (89 atoms): 94 to 138 s each on 8 vCPUs (AMD EPYC).", "vdW-DF2 relaxation, 2 runs (89 atoms): 768 to 1,768 s each on 8 vCPUs (AMD EPYC, Intel Xeon).", "vdW-DF2 single point, 2 runs (89 atoms): 63 to 106 s each on 16 vCPUs (AMD EPYC, Intel Xeon)."]}